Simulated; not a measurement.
{"series": "A free film of polar orthorhombic (Pca2₁) ZrO2 with (111) faces, 5 layers of cations thick, at its crystal's own lattice, with n × (HCl taken up) on each face of the cell", "what_changes": "the number n", "about": "These values are gathered from the members' own records, and the series may have further members that aren't given here. A pair of members is compared in the methods that have both. The methods disagree on it if two put it in opposite orders, each by more than any stated margin, and it's otherwise too close to tell if one is within that margin. Signs are counted likewise. A percentage is null where the mean size is within the margin. Agreement between methods doesn't show that they're right.", "quantities": [{"quantity": "the film's energy over the compound's usual crystal, against free HCl at 0 K, in meV per cation", "methods_and_checks": ["Single points, in VASP unless another code is named, on r²SCAN+rVV10 structures that the learned potential PET-MAD searched, at 0 K with static nuclei. One-shot HSE06 is HSE06's energy and levels on r²SCAN+rVV10's orbitals, without self-consistency. It hasn't been checked against measurements. A search with twice the effort, from another seed, found a lower form, by over 0.02 J/m², in 3 of 34 films with an ending or moved ions that keep their phase. The largest gain was 0.09 J/m², or 8% of their mean surface energy. The records give the forms so found, but a film with no such start may have missed as much."], "members": [{"member": "n = 1", "note": "A film that we count as having left this phase is 0.05 J/m² lower in r²SCAN+rVV10. Its faces have over 11 μC/cm² of uncancelled charge.", "r²SCAN+rVV10": 290.3, "r²SCAN": 254.2, "PBEsol": 246.1, "LDA": 264.2, "one-shot HSE06": 245.3}, {"member": "n = 3", "note": "Its faces have over 11 μC/cm² of uncancelled charge.", "r²SCAN+rVV10": 20.2, "r²SCAN": 28.1, "PBEsol": 24.1, "LDA": -37.6, "one-shot HSE06": 54.3}], "agreement": {"margin": 3.0, "all methods": {"on_each_member's_sign": {"agree": 1, "disagree": 1}, "on_each_pair's_order": {"agree": 1, "disagree": 0}}, "r²SCAN against r²SCAN+rVV10": {"on_each_member's_sign": {"agree": 2, "disagree": 0}, "on_each_pair's_order": {"agree": 1, "disagree": 0}, "mean_difference": -14.1, "mean_absolute_difference_as_percent_of_the_mean_size": 14.2, "mean_absolute_difference_in_changes_between_members_as_percent_of_their_mean_size": 16.3}, "PBEsol against r²SCAN+rVV10": {"on_each_member's_sign": {"agree": 2, "disagree": 0}, "on_each_pair's_order": {"agree": 1, "disagree": 0}, "mean_difference": -20.2, "mean_absolute_difference_as_percent_of_the_mean_size": 15.5, "mean_absolute_difference_in_changes_between_members_as_percent_of_their_mean_size": 17.8}, "LDA against r²SCAN+rVV10": {"on_each_member's_sign": {"agree": 1, "disagree": 1}, "on_each_pair's_order": {"agree": 1, "disagree": 0}, "mean_difference": -42.0, "mean_absolute_difference_as_percent_of_the_mean_size": 27.0, "mean_absolute_difference_in_changes_between_members_as_percent_of_their_mean_size": 11.7}, "one-shot HSE06 against r²SCAN+rVV10": {"on_each_member's_sign": {"agree": 2, "disagree": 0}, "on_each_pair's_order": {"agree": 1, "disagree": 0}, "mean_difference": -5.45, "mean_absolute_difference_as_percent_of_the_mean_size": 25.5, "mean_absolute_difference_in_changes_between_members_as_percent_of_their_mean_size": 29.3}}}, {"quantity": "the film's gap, in eV", "methods_and_checks": ["Single points, in VASP unless another code is named, on r²SCAN+rVV10 structures that the learned potential PET-MAD searched, at 0 K with static nuclei. One-shot HSE06 is HSE06's energy and levels on r²SCAN+rVV10's orbitals, without self-consistency. The crystals' ionisation energies in HSE06, one-shot or self-consistent, against 9 from photoemission on oxides and GaN: 7% off on average (our mark is 10%), and 3 are too large in size; the changes between them are 71% off (mark 50%), and 24 of 27 go the right way. This missed our marks. A search with twice the effort, from another seed, found a lower form, by over 0.02 J/m², in 3 of 34 films with an ending or moved ions that keep their phase. The largest gain was 0.09 J/m², or 8% of their mean surface energy. The records give the forms so found, but a film with no such start may have missed as much. With hydrogen on the faces, the levels depend on which of several nearly tied arrangements is lowest. In 33 of our first 94 watered films with several forms, those within 0.1 eV of each other differed by over 0.5 eV in the vacuum's step, and by up to 1.9 eV, or 30% of an ionisation energy. One-shot gaps are wider than self-consistent ones by 10% in TiO2, 32% in CeO2, and within 5% of them in our other compounds that had both."], "members": [{"member": "n = 1", "note": "A film that we count as having left this phase is 0.05 J/m² lower in r²SCAN+rVV10. Its faces have over 11 μC/cm² of uncancelled charge.", "r²SCAN+rVV10": 3.02, "one-shot HSE06": 4.18}, {"member": "n = 3", "note": "Its faces have over 11 μC/cm² of uncancelled charge.", "r²SCAN+rVV10": 2.34, "one-shot HSE06": 3.47}], "agreement": {"margin": 0.05, "one-shot HSE06 against r²SCAN+rVV10": {"on_each_member's_sign": {"agree": 2, "disagree": 0}, "on_each_pair's_order": {"agree": 1, "disagree": 0}, "mean_difference": 1.15, "mean_absolute_difference_as_percent_of_the_mean_size": 42.7, "mean_absolute_difference_in_changes_between_members_as_percent_of_their_mean_size": 4.4}}}, {"quantity": "the energy of the change from the bare film, against free HCl at 0 K, in eV for each (HCl taken up)", "methods_and_checks": ["Single points, in VASP unless another code is named, on r²SCAN+rVV10 structures that the learned potential PET-MAD searched, at 0 K with static nuclei. One-shot HSE06 is HSE06's energy and levels on r²SCAN+rVV10's orbitals, without self-consistency. It hasn't been checked against measurements. A search with twice the effort, from another seed, found a lower form, by over 0.02 J/m², in 3 of 34 films with an ending or moved ions that keep their phase. The largest gain was 0.09 J/m², or 8% of their mean surface energy. The records give the forms so found, but a film with no such start may have missed as much."], "members": [{"member": "n = 1", "note": "A film that we count as having left this phase is 0.05 J/m² lower in r²SCAN+rVV10. Its faces have over 11 μC/cm² of uncancelled charge.", "r²SCAN+rVV10": -1.982, "r²SCAN": -1.809, "PBEsol": -1.749, "LDA": -2.14, "one-shot HSE06": -1.728}, {"member": "n = 3", "note": "Its faces have over 11 μC/cm² of uncancelled charge.", "r²SCAN+rVV10": -1.561, "r²SCAN": -1.357, "PBEsol": -1.323, "LDA": -1.719, "one-shot HSE06": -1.213}], "agreement": {"margin": 0.03, "all methods": {"on_each_member's_sign": {"agree": 2, "disagree": 0}, "on_each_pair's_order": {"agree": 1, "disagree": 0}}, "r²SCAN against r²SCAN+rVV10": {"on_each_member's_sign": {"agree": 2, "disagree": 0}, "on_each_pair's_order": {"agree": 1, "disagree": 0}, "mean_difference": 0.189, "mean_absolute_difference_as_percent_of_the_mean_size": 10.6, "mean_absolute_difference_in_changes_between_members_as_percent_of_their_mean_size": 7.4}, "PBEsol against r²SCAN+rVV10": {"on_each_member's_sign": {"agree": 2, "disagree": 0}, "on_each_pair's_order": {"agree": 1, "disagree": 0}, "mean_difference": 0.235, "mean_absolute_difference_as_percent_of_the_mean_size": 13.3, "mean_absolute_difference_in_changes_between_members_as_percent_of_their_mean_size": 1.2}, "LDA against r²SCAN+rVV10": {"on_each_member's_sign": {"agree": 2, "disagree": 0}, "on_each_pair's_order": {"agree": 1, "disagree": 0}, "mean_difference": -0.158, "mean_absolute_difference_as_percent_of_the_mean_size": 8.9, "mean_absolute_difference_in_changes_between_members_as_percent_of_their_mean_size": 0.0}, "one-shot HSE06 against r²SCAN+rVV10": {"on_each_member's_sign": {"agree": 2, "disagree": 0}, "on_each_pair's_order": {"agree": 1, "disagree": 0}, "mean_difference": 0.301, "mean_absolute_difference_as_percent_of_the_mean_size": 17.0, "mean_absolute_difference_in_changes_between_members_as_percent_of_their_mean_size": 22.3}}}, {"quantity": "the vacuum's level beside the polarisation's negative face, over that beside its positive one, in eV", "methods_and_checks": ["Single points, in VASP unless another code is named, on r²SCAN+rVV10 structures that the learned potential PET-MAD searched, at 0 K with static nuclei. One-shot HSE06 is HSE06's energy and levels on r²SCAN+rVV10's orbitals, without self-consistency. It hasn't been checked against measurements. A search with twice the effort, from another seed, found a lower form, by over 0.02 J/m², in 3 of 34 films with an ending or moved ions that keep their phase. The largest gain was 0.09 J/m², or 8% of their mean surface energy. The records give the forms so found, but a film with no such start may have missed as much. With hydrogen on the faces, the levels depend on which of several nearly tied arrangements is lowest. In 33 of our first 94 watered films with several forms, those within 0.1 eV of each other differed by over 0.5 eV in the vacuum's step, and by up to 1.9 eV, or 30% of an ionisation energy."], "members": [{"member": "n = 1", "note": "A film that we count as having left this phase is 0.05 J/m² lower in r²SCAN+rVV10. Its faces have over 11 μC/cm² of uncancelled charge.", "r²SCAN+rVV10": 1.35, "r²SCAN": 1.35, "PBEsol": 1.21, "LDA": 1.23}, {"member": "n = 3", "note": "Its faces have over 11 μC/cm² of uncancelled charge.", "r²SCAN+rVV10": 1.49, "r²SCAN": 1.49, "PBEsol": 1.34, "LDA": 1.37}], "agreement": {"margin": 0.05, "all methods": {"on_each_member's_sign": {"agree": 2, "disagree": 0}, "on_each_pair's_order": {"agree": 1, "disagree": 0}}, "r²SCAN against r²SCAN+rVV10": {"on_each_member's_sign": {"agree": 2, "disagree": 0}, "on_each_pair's_order": {"agree": 1, "disagree": 0}, "mean_difference": 0.0, "mean_absolute_difference_as_percent_of_the_mean_size": 0.0, "mean_absolute_difference_in_changes_between_members_as_percent_of_their_mean_size": 0.0}, "PBEsol against r²SCAN+rVV10": {"on_each_member's_sign": {"agree": 2, "disagree": 0}, "on_each_pair's_order": {"agree": 1, "disagree": 0}, "mean_difference": -0.145, "mean_absolute_difference_as_percent_of_the_mean_size": 10.2, "mean_absolute_difference_in_changes_between_members_as_percent_of_their_mean_size": 7.1}, "LDA against r²SCAN+rVV10": {"on_each_member's_sign": {"agree": 2, "disagree": 0}, "on_each_pair's_order": {"agree": 1, "disagree": 0}, "mean_difference": -0.12, "mean_absolute_difference_as_percent_of_the_mean_size": 8.5, "mean_absolute_difference_in_changes_between_members_as_percent_of_their_mean_size": 0.0}}}, {"quantity": "the polar shift in the film's middle, as a percentage of the crystal's", "methods_and_checks": ["Single points, in VASP unless another code is named, on r²SCAN+rVV10 structures that the learned potential PET-MAD searched, at 0 K with static nuclei. One-shot HSE06 is HSE06's energy and levels on r²SCAN+rVV10's orbitals, without self-consistency. It hasn't been checked against measurements. A search with twice the effort, from another seed, found a lower form, by over 0.02 J/m², in 3 of 34 films with an ending or moved ions that keep their phase. The largest gain was 0.09 J/m², or 8% of their mean surface energy. The records give the forms so found, but a film with no such start may have missed as much. With hydrogen on the faces, the levels depend on which of several nearly tied arrangements is lowest. In 33 of our first 94 watered films with several forms, those within 0.1 eV of each other differed by over 0.5 eV in the vacuum's step, and by up to 1.9 eV, or 30% of an ionisation energy."], "members": [{"member": "n = 1", "note": "A film that we count as having left this phase is 0.05 J/m² lower in r²SCAN+rVV10. Its faces have over 11 μC/cm² of uncancelled charge.", "r²SCAN+rVV10": 64.0}, {"member": "n = 3", "note": "Its faces have over 11 μC/cm² of uncancelled charge.", "r²SCAN+rVV10": 72.0}]}]}